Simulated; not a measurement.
{"formula": "HfIrSn", "space_group": "P-62m", "property": "electron–phonon coupling and superconductivity", "method": {"name": "An attempt at harmonic phonons and their coupling to the electrons by linear response in r²SCAN, without spin–orbit coupling", "program": "dft", "known_error": "In our tests, several metals that have been made had an imaginary phonon in PBEsol, and of the 48 that didn't, three had one in r²SCAN."}, "notes": ["The remaining notes are on the crystal's structure and ground state.", "A real form can lie above another if it is made at high pressure or temperature. DFT can also misrank two forms, as r²SCAN puts rutile above anatase, and hcp Co above bcc."], "values": {"electron_phonon_coupling_lambda": null, "superconducting_temperature_K": null}, "structure": {"cell": {"a": 7.302, "c": 3.697}, "sites": [["Hf", "3f", 0.3945, 0, 0], ["Ir", "1a", 0, 0, 0], ["Ir", "2d", "1/3", "2/3", 0.5], ["Sn", "3g", 0.7326, 0, 0.5]], "relaxed_in": "r²SCAN", "starting_structure": "a calculated one from the Materials Project"}, "ground_state": {"method": "r²SCAN", "program": "dft", "energy_above_hull_meV_per_atom": 43, "magnetic_order": "none"}, "notes_on_the_results": {"notes": ["No value is given. In r²SCAN it has an imaginary harmonic phonon, of 9.4i meV at q = (0, 0, 0.33) in the reciprocal axes of the cell that is given. The crystal may distort, or be held by its atoms' own motion, or the functional may be wrong. In that phonon, Ir has 76% of the atoms' mean square displacement and Hf 24%. That displacement is 76% along c and 24% in the plane of a and b. Of the mean square motion between Ir and its nearest neighbours (Hf and Sn), 9% is along the bonds and the rest across them. Spin–orbit coupling is left out, which may matter with Ir.", "The remaining notes are on the crystal's structure and ground state.", "The crystal lies 43 meV per atom above another structure of this formula, one from OQMD in space group F-43m."]}, "run_times": {"this_property": ["r²SCAN single point, 2 runs (9 atoms): 8 s (96 k-points) and 31 s (637 k-points) on 4 vCPUs (Intel Xeon).", "r²SCAN relaxation (9 atoms, 250 k-points, 3 steps): 24 s on 4 vCPUs (Intel Xeon 6975P-C).", "r²SCAN DFPT electron–phonon coupling with its ground state, Boltzmann resistivity and Eliashberg equations, stopped early after an imaginary phonon (9 atoms, 324 k-points, 12-point q-mesh): 4.1 min on 60 vCPUs (Intel Xeon).", "Together these used 4.2 vCPU-hours."]}}